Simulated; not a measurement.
{"material": "amorphous SiO₂/largely crystalline HfO₂ with an oxide layer of Bi, at 3.6×10¹⁴ cations/cm²", "family": "thinner and thicker dipole layers between amorphous silica and largely crystalline hafnia", "design": {"dopant": "Bi", "codopant": null, "share": 50, "cations": 4}, "added_cations_1e14_per_cm2": {"Bi": 3.63}, "method": "Learned potentials made this structure. NEP89 quenched the two films, and PET-MAD relaxed them, and then, with every mass set to 25 u, melted the middle of the stack at 5000 K, held it at 3200 K for 4.5 ps, cooled it to 1400 K in 9 ps and then to 100 K, and relaxed it. r²SCAN at 500 eV (PAW, Γ point, dipole correction) then relaxed it for up to 12 steps, towards 0.12 eV/Å. Atoms tagged 0 stayed where the potentials put them, and those tagged 2 moved as one body. The undoped stacks' and crystalline oxides' values were calculated beforehand in the DFT code, with the same PAW files. A threshold shift is the vacuum step of a blank, which is the same stack with a layer of HfO₂, less this stack's. The blank's layer has as many cations as this one. What HSE06 adds to the blank is taken from a blank with eight. No cell was tested for whether bonds still join the silica to the hafnia.", "check_against_measurements": "At this dose the method failed its check. With La, Al and Y, mean shifts from the blank were 0.165 V off, where predicting no shift gives 0.166, though the three came out in the measured order. From the stack with no layer, which wasn't the check's zero, they were 0.05 V off. The measured values were interpolated or scaled from other doses, and the other elements and quantities are unchecked at this one. No measured shift was compared for Bi.", "limits": "There is no silicon channel, gate metal or fixed charge, and the layer was put at the interface by hand. The potentials have no explicit long-range electrostatics. PET-MAD's energies favour large dipoles more than r²SCAN's do, so it probably exaggerates differences between layers. The slab's free faces can set its gap. The melt's height is fixed by an assumed volume for each oxide, which the added thickness mostly repeats.", "note": "This is one small glass. Its step scatters from glass to glass by 0.6 to 1.2 V, depending on the layer, so only the mean of many is a prediction. A state's shares are as the DFT code divides it among the atoms, and another division would give other shares.", "zero_of_the_shifts": "The blank only adds HfO₂ to HfO₂, which should shift nothing, yet its vacuum step lies 0.21 ± 0.05 V from that of the stack with no layer, for an unknown cause. So the zero of these shifts is unsure by about that much, and those from the blank were mostly more negative than the measured ones.", "threshold_shift_of_all_cells_V": {"mean": -0.483, "standard_error": 0.069, "cells": 128, "mean_from_the_stack_with_no_layer": -0.269}, "r2SCAN": {"vacuum_step_hafnia_less_silica_eV": -1.195, "slab_gap_eV": 3.469, "highest_filled_state_shares": {"Si": 0.0, "O": 0.94, "Hf": 0.05, "Bi": 0.01}, "lowest_empty_state_shares": {"Si": 0.02, "O": 0.44, "Hf": 0.04, "Bi": 0.51}, "threshold_shift_V": -0.668, "largest_force_left_eV_per_angstrom": 0.187, "dopants": {"Bi": {"effective_coordination_number": 3.17, "oxygen_bond_angstrom": 2.182, "share_of_its_oxygens_on_Si": 0.36, "share_of_its_oxygens_on_Hf": 0.55}}, "Si_O_Si_bridges": 42, "oxygens_on_one_Si": 12, "O_O_bonds": 0}, "structure_from_the_learned_potentials": {"cell_angstrom": [10.5, 10.5, 28.0], "elements": "Si O Si O O O O O O Si O O O O Si Si O Si O Si O O O O Si O Si Si O O Si O O Si Si Si O O O Si O Si O O O Si Si Si Si O O O O O O O O O O O Si Si O O Si O O Si O O O O Hf O O O O O O O O O O O Hf Hf Hf O Hf O O O O O Hf Hf O O Hf O Hf O O O Hf O O O O Hf Hf O O Hf O O O O Hf Hf O O Hf Hf O O Hf O O Hf O O O Hf Hf O O O Hf O Hf O Hf O Bi Bi O O O O O Bi O Bi", "tags": "1110101011001010111000011000011000001001101011011110011011100010000111001111212221121112122211122121222212112221222121112112111221111221122122221111111111", "positions_angstrom": [[5.047, 8.341, 12.467], [0.437, 0.865, 10.498], [1.89, 8.16, 12.665], [9.895, 1.526, 6.139], [7.408, 5.699, 12.004], [2.95, 8.216, 5.417], [3.477, 8.398, 12.807], [3.954, 6.67, 8.842], [2.297, 0.492, 17.362], [1.28, 0.585, 11.889], [7.539, 0.433, 5.371], [5.524, 9.154, 5.342], [1.358, 7.007, 11.672], [8.316, 4.594, 7.783], [7.397, 9.704, 11.447], [4.426, 3.384, 8.665], [9.973, 0.922, 17.168], [7.212, 4.693, 8.942], [1.928, 2.894, 10.214], [0.412, 2.685, 6.682], [1.203, 8.597, 7.328], [1.874, 0.763, 8.306], [1.94, 2.366, 6.266], [7.002, 6.232, 9.466], [6.877, 6.835, 10.97], [10.326, 4.081, 6.117], [7.068, 9.426, 5.812], [8.041, 10.284, 8.412], [0.317, 2.795, 8.311], [5.336, 7.255, 11.254], [0.704, 10.364, 17.599], [9.375, 7.399, 7.362], [2.1, 6.208, 6.911], [9.219, 7.242, 5.745], [4.06, 9.236, 6.072], [2.875, 1.327, 7.116], [0.678, 1.423, 13.182], [3.12, 4.274, 8.336], [8.546, 5.795, 5.42], [8.593, 4.694, 11.445], [5.829, 9.699, 11.973], [1.636, 7.568, 6.138], [7.81, 8.128, 11.242], [5.764, 4.244, 8.312], [7.858, 3.88, 10.226], [3.183, 2.613, 11.213], [8.265, 1.59, 6.248], [3.844, 8.272, 9.004], [0.456, 6.646, 10.395], [4.471, 2.909, 10.241], [7.534, 10.293, 9.928], [0.289, 7.352, 5.212], [3.415, 0.221, 6.073], [9.741, 5.669, 10.797], [3.226, 9.022, 10.164], [9.588, 9.929, 8.076], [5.78, 7.78, 13.797], [2.84, 1.065, 11.694], [8.334, 10.465, 12.477], [7.849, 1.303, 7.826], [10.303, 8.498, 8.126], [2.657, 5.803, 8.386], [1.418, 5.873, 9.379], [7.112, 9.356, 7.444], [8.732, 4.411, 6.239], [4.313, 8.902, 7.623], [8.168, 8.371, 5.211], [1.098, 1.807, 9.338], [1.136, 9.538, 12.301], [10.45, 7.999, 9.653], [4.19, 2.051, 7.762], [7.878, 3.098, 5.746], [6.198, 7.653, 18.678], [9.171, 4.011, 12.783], [0.727, 6.058, 19.131], [5.609, 0.873, 16.86], [0.735, 4.28, 22.788], [5.933, 3.495, 16.949], [4.237, 4.28, 22.788], [0.736, 9.529, 22.789], [9.488, 1.871, 20.779], [4.277, 0.658, 19.09], [9.359, 3.807, 17.267], [7.737, 9.528, 22.788], [4.216, 9.926, 17.389], [4.115, 4.739, 17.391], [5.859, 6.784, 15.494], [4.238, 9.529, 22.788], [2.608, 7.387, 18.717], [5.988, 9.846, 20.969], [5.985, 1.873, 20.779], [9.488, 9.846, 20.968], [3.724, 1.498, 14.888], [7.927, 8.555, 18.544], [0.711, 4.706, 17.375], [2.486, 8.378, 22.359], [4.234, 7.089, 22.726], [2.283, 6.121, 17.11], [9.488, 3.129, 22.361], [3.967, 5.908, 19.094], [4.237, 5.714, 21.258], [7.739, 4.279, 22.789], [7.739, 7.087, 22.729], [4.238, 1.839, 22.736], [1.218, 7.73, 16.019], [2.487, 4.598, 20.97], [4.331, 8.569, 18.957], [4.456, 5.451, 15.492], [9.488, 4.593, 20.966], [5.987, 3.128, 22.362], [9.488, 8.378, 22.36], [7.704, 0.826, 19.14], [0.737, 7.087, 22.733], [4.238, 0.467, 21.263], [2.481, 7.124, 20.775], [4.235, 3.178, 18.796], [0.738, 1.838, 22.734], [7.959, 6.022, 19.033], [7.587, 4.689, 17.503], [9.572, 7.488, 18.711], [2.489, 1.876, 20.781], [5.667, 8.442, 16.755], [9.376, 2.113, 18.67], [2.487, 3.13, 22.363], [0.71, 0.665, 19.178], [0.752, 8.74, 18.423], [2.46, 2.124, 18.667], [5.988, 4.596, 20.971], [5.988, 7.122, 20.777], [5.996, 1.96, 18.63], [1.345, 7.623, 14.098], [2.902, 8.47, 16.838], [0.73, 3.211, 18.851], [7.738, 0.464, 21.261], [0.737, 5.716, 21.259], [7.564, 3.272, 18.917], [0.443, 4.698, 15.303], [7.737, 1.837, 22.731], [0.739, 0.466, 21.262], [2.442, 3.539, 17.028], [7.739, 5.713, 21.259], [9.49, 7.121, 20.777], [5.987, 8.379, 22.359], [2.488, 9.85, 20.972], [9.44, 5.614, 14.236], [5.805, 2.174, 15.094], [0.509, 9.536, 16.114], [3.211, 3.493, 12.554], [7.593, 5.611, 15.523], [7.891, 1.637, 14.958], [5.941, 6.024, 17.524], [2.2, 2.775, 14.307], [10.076, 6.719, 16.873], [9.334, 0.374, 14.322]]}, "structure_after_r2SCAN": {"cell_angstrom": [10.5, 10.5, 28.0], "elements": "Si O Si O O O O O O Si O O O O Si Si O Si O Si O O O O Si O Si Si O O Si O O Si Si Si O O O Si O Si O O O Si Si Si Si O O O O O O O O O O O Si Si O O Si O O Si O O O O Hf O O O O O O O O O O O Hf Hf Hf O Hf O O O O O Hf Hf O O Hf O Hf O O O Hf O O O O Hf Hf O O Hf O O O O Hf Hf O O Hf Hf O O Hf O O Hf O O O Hf Hf O O O Hf O Hf O Hf O Bi Bi O O O O O Bi O Bi", "tags": "1110101011001010111000011000011000001001101011011110011011100010000111001111212221121112122211122121222212112221222121112112111221111221122122221111111111", "positions_angstrom": [[5.041, 8.503, 12.269], [0.358, 0.906, 10.464], [1.926, 8.173, 12.486], [9.895, 1.526, 6.139], [7.351, 5.784, 11.948], [2.95, 8.216, 5.417], [3.491, 8.503, 12.672], [3.954, 6.67, 8.842], [2.514, 0.883, 17.053], [1.199, 0.538, 11.822], [7.539, 0.433, 5.371], [5.524, 9.154, 5.342], [1.427, 6.931, 11.588], [8.316, 4.594, 7.783], [7.391, 9.794, 11.413], [4.426, 3.384, 8.665], [10.207, 1.246, 16.858], [7.205, 4.718, 8.926], [1.934, 2.873, 10.27], [0.412, 2.685, 6.682], [1.203, 8.597, 7.328], [1.874, 0.763, 8.306], [1.94, 2.366, 6.266], [7.02, 6.275, 9.403], [6.874, 6.92, 10.888], [10.326, 4.081, 6.117], [7.068, 9.426, 5.812], [8.041, 10.284, 8.412], [0.317, 2.795, 8.311], [5.322, 7.394, 11.07], [0.959, 10.717, 17.306], [9.375, 7.399, 7.362], [2.1, 6.208, 6.911], [9.219, 7.242, 5.745], [4.06, 9.236, 6.072], [2.875, 1.327, 7.116], [0.649, 1.303, 13.18], [3.12, 4.274, 8.336], [8.546, 5.795, 5.42], [8.538, 4.757, 11.428], [5.775, 9.866, 11.755], [1.636, 7.568, 6.138], [7.79, 8.214, 11.186], [5.764, 4.244, 8.312], [7.814, 3.918, 10.227], [3.195, 2.516, 11.251], [8.265, 1.59, 6.248], [3.829, 8.269, 8.998], [0.45, 6.629, 10.344], [4.45, 2.9, 10.254], [7.582, 10.385, 9.92], [0.289, 7.352, 5.212], [3.415, 0.221, 6.073], [9.701, 5.722, 10.78], [3.108, 9.01, 10.101], [9.588, 9.929, 8.076], [5.903, 8.013, 13.535], [2.779, 0.957, 11.646], [8.271, 10.52, 12.509], [7.849, 1.303, 7.826], [10.303, 8.498, 8.126], [2.657, 5.803, 8.386], [1.371, 5.831, 9.318], [7.112, 9.356, 7.444], [8.732, 4.411, 6.239], [4.313, 8.902, 7.623], [8.168, 8.371, 5.211], [1.1, 1.82, 9.337], [1.05, 9.468, 12.114], [10.462, 8.005, 9.649], [4.19, 2.051, 7.762], [7.878, 3.098, 5.746], [6.461, 8.068, 18.349], [9.154, 4.075, 12.737], [1.018, 6.424, 18.847], [6.12, 1.188, 16.632], [1.033, 4.671, 22.489], [6.235, 3.821, 16.648], [4.535, 4.672, 22.489], [1.034, 9.92, 22.489], [9.786, 2.262, 20.48], [4.539, 1.053, 18.712], [9.654, 4.166, 17.043], [8.035, 9.919, 22.488], [4.5, 10.374, 16.874], [4.418, 5.108, 17.103], [6.186, 7.074, 15.215], [4.536, 9.92, 22.489], [2.967, 7.782, 18.426], [6.285, 10.237, 20.669], [6.283, 2.264, 20.48], [9.786, 10.237, 20.668], [4.149, 1.087, 15.006], [8.234, 8.893, 18.173], [1.041, 4.997, 17.061], [2.784, 8.77, 22.06], [4.531, 7.48, 22.427], [2.593, 6.44, 16.843], [9.786, 3.52, 22.062], [4.288, 6.311, 18.805], [4.535, 6.105, 20.959], [8.037, 4.671, 22.49], [8.037, 7.478, 22.43], [4.536, 2.23, 22.436], [1.489, 8.085, 15.812], [2.784, 4.989, 20.671], [4.629, 8.984, 18.607], [4.787, 5.765, 15.222], [9.786, 4.984, 20.667], [6.285, 3.52, 22.062], [9.786, 8.769, 22.06], [8.024, 1.193, 18.859], [1.035, 7.478, 22.433], [4.536, 0.858, 20.964], [2.779, 7.516, 20.475], [4.548, 3.582, 18.536], [1.036, 2.229, 22.435], [8.271, 6.374, 18.75], [7.875, 5.039, 17.234], [9.85, 7.782, 18.41], [2.787, 2.267, 20.481], [5.96, 8.787, 16.399], [9.664, 2.471, 18.384], [2.785, 3.522, 22.064], [0.965, 1.02, 18.876], [1.008, 9.094, 18.062], [2.804, 2.469, 18.385], [6.286, 4.988, 20.671], [6.286, 7.513, 20.477], [6.301, 2.329, 18.351], [1.424, 7.68, 13.948], [3.205, 8.823, 16.517], [1.075, 3.557, 18.533], [8.036, 0.855, 20.962], [1.034, 6.107, 20.959], [7.85, 3.636, 18.654], [0.768, 4.69, 15.04], [8.035, 2.228, 22.431], [1.036, 0.857, 20.962], [2.819, 3.797, 16.673], [8.037, 6.104, 20.96], [9.788, 7.513, 20.477], [6.285, 8.77, 22.059], [2.786, 10.241, 20.672], [9.804, 5.708, 14.018], [6.119, 2.432, 14.865], [0.836, 9.928, 15.77], [3.317, 3.205, 12.707], [7.923, 5.927, 15.272], [8.156, 2.063, 14.752], [6.237, 6.379, 17.266], [2.442, 2.314, 14.477], [10.389, 6.977, 16.562], [9.342, 0.456, 14.328]]}, "run_times": ["melt and quench of 2 cells with the learned potential PET-MAD, 64 runs (154 atoms): 1,754 to 5,091 s each on 4 vCPUs (AMD EPYC, Intel Xeon).", "r²SCAN relaxation, 128 runs (154 atoms): 95 to 1,143 s each on 16 vCPUs (AMD EPYC, Intel Xeon).", "HSE06 single point, 4 runs (154 atoms): 344 to 1,081 s each on 16 vCPUs (AMD EPYC, Intel Xeon)."]}